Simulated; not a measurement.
{"material": "amorphous SiO₂/largely crystalline HfO₂ with an oxide layer of 50% B and 50% Sr", "family": "dipole layers between amorphous silica and largely crystalline hafnia", "design": {"dopant": "B", "codopant": "Sr", "share": 50}, "added_cations_1e14_per_cm2": {"B": 3.63, "Sr": 3.63}, "method": "Learned potentials made this structure. NEP89 quenched the two films, and PET-MAD relaxed them, and then, with every mass set to 25 u, melted the middle of the stack at 5000 K, held it at 3200 K for 4.5 ps, cooled it to 1400 K in 9 ps and then to 100 K, and relaxed it. r²SCAN at 500 eV (PAW, Γ point, dipole correction) then relaxed it for up to 12 steps, towards 0.12 eV/Å. Atoms tagged 0 stayed where the potentials put them, and those tagged 2 moved as one body. The undoped stacks' and crystalline oxides' values were calculated beforehand in the DFT code, with the same PAW files. A threshold shift is the vacuum step of a blank, which is the same stack with a layer of HfO₂, less this stack's.", "check_against_measurements": "This method missed its check: for six elements, differences between mean shifts were 0.32 V off, where 0.25 was allowed and predicting no change gives 0.44. That supports a large change's direction, and not its size. The other quantities are unchecked. No measured shift was compared for B. Measured with Sr alone, in other stacks: the most negative of five caps of unknown dose (Kirsch et al., Applied Physics Letters, 2008), whose shifts were 0.25 to 0.6 V in size (Sivasubramani et al., VLSI Symposium 2007).", "limits": "There is no silicon channel, gate metal or fixed charge, and the layer was put at the interface by hand. The potentials have no explicit long-range electrostatics. PET-MAD's energies favour large dipoles more than r²SCAN's do, so it probably exaggerates differences between layers. The slab's free faces can set its gap. The melt's height is fixed by an assumed volume for each oxide, which the added thickness mostly repeats.", "note": "This is one small glass. Its step scatters from glass to glass by 0.6 to 1.2 V, depending on the layer, so only the mean of many is a prediction. A state's shares are as the DFT code divides it among the atoms, and another division would give other shares.", "zero_of_the_shifts": "The blank only adds HfO₂ to HfO₂, which should shift nothing, yet its vacuum step lies 0.26 ± 0.05 V from that of the stack with no layer, for an unknown cause. So the zero of these shifts is unsure by about that much, and those from the blank were mostly more negative than the measured ones.", "threshold_shift_of_all_cells_V": {"mean": -0.779, "standard_error": 0.09, "cells": 127, "mean_from_the_stack_with_no_layer": -0.516}, "r2SCAN": {"vacuum_step_hafnia_less_silica_eV": -0.872, "slab_gap_eV": 4.021, "highest_filled_state_shares": {"O": 0.93, "Si": 0.0, "Hf": 0.01, "Sr": 0.03, "B": 0.03}, "lowest_empty_state_shares": {"O": 0.4, "Si": 0.0, "Hf": 0.6, "Sr": 0.0, "B": 0.0}, "threshold_shift_V": -0.493, "largest_force_left_eV_per_angstrom": 2.747, "dopants": {"B": {"effective_coordination_number": 2.92, "oxygen_bond_angstrom": 1.376, "share_of_its_oxygens_on_Si": 0.09, "share_of_its_oxygens_on_Hf": 0.64}, "Sr": {"effective_coordination_number": 5.71, "oxygen_bond_angstrom": 2.553, "share_of_its_oxygens_on_Si": 0.47, "share_of_its_oxygens_on_Hf": 0.47}}, "Si_O_Si_bridges": 45, "oxygens_on_one_Si": 6, "O_O_bonds": 0}, "structure_from_the_learned_potentials": {"cell_angstrom": [10.5, 10.5, 29.0], "elements": "O O O O O Si Si O Si Si Si Si O O O O O O Si O O O Si O Si Si O Si Si O O O O O O Si O O O O Si O O O O Si Si Si O O O Si Si Si O O O O O O O Si O O O Si O O Si Si O O Hf O O O Hf Hf O O O O Hf O O Hf O O Hf O Hf O O O Hf O O O O O Hf Hf O O O O O O O Hf O O O O O O O Hf Hf Hf Hf O O O O O Hf O O Hf Hf O O Hf Hf O O Hf Hf O Hf Hf O O Sr B O O Sr B B O O O O O Sr O Sr O B O", "tags": "000111011101001011000011101100111010001100010100101011000010011110001111122112112121112111222211122221122222211211121122211122222212112112111221111111111111111111", "positions_angstrom": [[0.65, 7.372, 8.728], [7.923, 1.244, 8.957], [8.606, 9.774, 5.944], [3.938, 1.52, 11.978], [6.488, 7.794, 10.833], [6.992, 9.054, 11.759], [7.054, 9.508, 6.386], [3.313, 7.105, 13.01], [8.584, 2.67, 9.245], [2.7, 8.273, 11.968], [3.577, 5.791, 7.318], [9.258, 9.265, 9.835], [9.646, 9.429, 8.251], [1.666, 3.479, 5.392], [7.97, 9.857, 10.72], [0.365, 2.667, 7.49], [7.457, 4.0, 13.206], [2.417, 7.392, 10.63], [6.63, 6.561, 7.122], [2.725, 1.775, 7.013], [2.504, 6.864, 6.719], [7.392, 6.573, 8.566], [2.415, 3.447, 15.164], [1.38, 1.303, 11.586], [2.487, 2.198, 12.326], [6.426, 0.661, 8.694], [5.391, 0.537, 9.939], [8.171, 4.21, 11.812], [10.016, 9.482, 6.683], [9.395, 3.806, 5.619], [10.066, 2.175, 9.823], [7.909, 5.655, 11.127], [3.693, 9.428, 11.359], [0.58, 0.2, 6.5], [1.019, 3.631, 15.962], [1.262, 1.297, 7.503], [8.175, 3.65, 7.932], [7.003, 2.709, 5.692], [7.848, 3.233, 10.561], [2.13, 3.698, 11.797], [0.353, 3.848, 6.343], [1.536, 0.612, 8.931], [5.041, 6.431, 7.41], [9.071, 7.699, 10.182], [3.737, 4.37, 6.573], [2.266, 6.3, 13.995], [5.783, 1.675, 6.002], [3.136, 2.977, 6.008], [2.336, 2.32, 13.947], [4.432, 2.27, 5.275], [2.991, 4.893, 14.544], [7.929, 3.869, 6.345], [1.739, 6.391, 9.607], [0.586, 0.95, 10.237], [6.676, 9.743, 7.959], [6.801, 7.912, 6.217], [5.627, 1.62, 7.636], [6.175, 0.134, 5.56], [1.57, 8.975, 12.819], [0.434, 5.36, 6.96], [0.163, 8.031, 6.266], [7.667, 6.879, 10.135], [10.427, 10.035, 10.619], [3.619, 3.001, 16.13], [1.591, 7.207, 15.091], [0.928, 6.899, 7.173], [2.892, 5.455, 8.75], [7.207, 5.324, 6.235], [4.689, 0.192, 11.359], [0.811, 4.659, 11.814], [0.769, 5.346, 10.366], [9.835, 4.04, 12.142], [0.076, 2.626, 17.592], [1.668, 0.165, 21.712], [10.412, 8.27, 23.722], [6.892, 6.547, 20.048], [6.947, 7.633, 18.226], [3.416, 1.581, 22.196], [1.658, 6.988, 18.248], [10.451, 1.42, 20.018], [6.917, 0.211, 23.667], [1.861, 1.821, 18.004], [10.414, 6.83, 22.199], [5.953, 7.263, 14.439], [5.314, 3.921, 17.962], [8.741, 5.002, 19.589], [5.164, 7.944, 21.909], [5.48, 8.946, 18.716], [1.69, 0.122, 19.332], [5.121, 1.308, 18.121], [5.165, 9.418, 23.297], [8.676, 5.416, 21.713], [3.415, 0.212, 23.669], [8.662, 7.942, 21.911], [3.644, 2.657, 18.172], [3.4, 1.419, 20.021], [8.34, 8.86, 18.982], [6.911, 8.27, 23.725], [5.164, 2.696, 21.906], [6.916, 5.46, 23.668], [5.165, 4.167, 23.296], [1.733, 5.506, 19.628], [8.673, 6.33, 18.059], [10.418, 5.461, 23.673], [3.415, 5.462, 23.67], [3.416, 8.272, 23.723], [8.676, 0.164, 21.713], [1.667, 5.414, 21.714], [10.417, 0.21, 23.67], [10.221, 7.796, 18.47], [8.288, 6.579, 14.467], [8.665, 2.693, 21.91], [3.529, 6.66, 20.036], [2.388, 9.588, 17.621], [5.172, 6.503, 17.986], [1.664, 7.943, 21.912], [3.281, 4.187, 19.437], [3.563, 8.062, 18.258], [3.413, 6.832, 22.198], [6.912, 6.831, 22.199], [1.665, 9.417, 23.298], [3.3, 9.371, 19.873], [8.745, 3.275, 18.468], [10.347, 0.419, 17.721], [5.17, 0.168, 21.712], [10.417, 3.02, 23.72], [8.665, 9.416, 23.298], [6.913, 3.022, 23.722], [1.668, 2.693, 21.909], [1.667, 4.166, 23.298], [8.915, 0.218, 19.395], [3.417, 3.021, 23.722], [9.309, 2.284, 15.979], [5.179, 5.269, 19.567], [6.914, 1.583, 22.197], [10.339, 6.438, 20.118], [0.178, 9.295, 19.694], [8.668, 4.166, 23.297], [4.981, 0.054, 19.7], [6.982, 1.107, 19.999], [6.785, 2.589, 18.445], [10.416, 1.58, 22.196], [5.166, 5.417, 21.711], [6.888, 4.047, 19.909], [10.114, 8.419, 14.146], [8.103, 1.942, 16.491], [7.677, 8.412, 13.11], [4.391, 8.172, 16.114], [2.646, 9.577, 15.115], [10.456, 10.074, 16.576], [5.654, 7.943, 15.664], [7.022, 2.765, 16.304], [10.028, 8.754, 16.741], [0.442, 10.445, 15.403], [5.91, 10.14, 12.298], [6.786, 8.252, 16.356], [5.591, 4.534, 15.35], [0.994, 5.691, 13.07], [9.39, 4.445, 14.683], [7.928, 1.019, 17.55], [7.314, 7.361, 14.036], [0.397, 4.265, 18.831]]}, "structure_after_r2SCAN": {"cell_angstrom": [10.5, 10.5, 29.0], "elements": "O O O O O Si Si O Si Si Si Si O O O O O O Si O O O Si O Si Si O Si Si O O O O O O Si O O O O Si O O O O Si Si Si O O O Si Si Si O O O O O O O Si O O O Si O O Si Si O O Hf O O O Hf Hf O O O O Hf O O Hf O O Hf O Hf O O O Hf O O O O O Hf Hf O O O O O O O Hf O O O O O O O Hf Hf Hf Hf O O O O O Hf O O Hf Hf O O Hf Hf O O Hf Hf O Hf Hf O O Sr B O O Sr B B O O O O O Sr O Sr O B O", "tags": "000111011101001011000011101100111010001100010100101011000010011110001111122112112121112111222211122221122222211211121122211122222212112112111221111111111111111111", "positions_angstrom": [[0.65, 7.372, 8.728], [7.923, 1.244, 8.957], [8.606, 9.774, 5.944], [4.007, 1.475, 11.972], [6.541, 7.751, 10.846], [7.056, 9.034, 11.723], [7.054, 9.508, 6.386], [3.565, 7.227, 12.862], [8.604, 2.664, 9.245], [2.847, 8.3, 11.805], [3.577, 5.791, 7.318], [9.269, 9.287, 9.826], [9.646, 9.429, 8.251], [1.666, 3.479, 5.392], [7.952, 9.869, 10.648], [0.365, 2.667, 7.49], [7.662, 4.049, 13.21], [2.49, 7.364, 10.55], [6.63, 6.561, 7.122], [2.725, 1.775, 7.013], [2.504, 6.864, 6.719], [7.392, 6.573, 8.566], [2.949, 3.6, 15.006], [1.434, 1.313, 11.588], [2.581, 2.222, 12.26], [6.426, 0.661, 8.694], [5.453, 0.615, 9.957], [8.351, 4.227, 11.811], [10.016, 9.482, 6.683], [9.395, 3.806, 5.619], [10.091, 2.164, 9.812], [8.057, 5.65, 11.094], [3.807, 9.424, 11.128], [0.58, 0.2, 6.5], [1.71, 3.885, 15.993], [1.262, 1.297, 7.503], [8.175, 3.65, 7.932], [7.003, 2.709, 5.692], [7.938, 3.236, 10.591], [2.257, 3.675, 11.601], [0.353, 3.848, 6.343], [1.536, 0.612, 8.931], [5.041, 6.431, 7.41], [9.105, 7.723, 10.168], [3.737, 4.37, 6.573], [2.561, 6.339, 13.828], [5.783, 1.675, 6.002], [3.136, 2.977, 6.008], [2.534, 2.493, 13.856], [4.432, 2.27, 5.275], [3.436, 5.016, 14.294], [7.929, 3.869, 6.345], [1.746, 6.385, 9.571], [0.608, 0.956, 10.253], [6.676, 9.743, 7.959], [6.801, 7.912, 6.217], [5.627, 1.62, 7.636], [6.175, 0.134, 5.56], [1.747, 9.021, 12.66], [0.434, 5.36, 6.96], [0.163, 8.031, 6.266], [7.728, 6.864, 10.128], [10.427, 10.049, 10.636], [4.28, 3.131, 15.778], [1.889, 7.234, 14.938], [0.928, 6.899, 7.173], [2.892, 5.455, 8.75], [7.207, 5.324, 6.235], [4.765, 0.181, 11.333], [0.961, 4.652, 11.743], [0.77, 5.351, 10.318], [10.004, 4.048, 12.142], [0.828, 2.665, 17.416], [2.601, 0.375, 21.297], [11.345, 8.48, 23.307], [7.847, 6.708, 19.571], [7.936, 7.838, 17.763], [4.348, 1.791, 21.78], [2.64, 6.774, 17.769], [11.301, 1.639, 19.579], [7.85, 0.421, 23.252], [2.72, 1.822, 17.616], [11.346, 7.04, 21.784], [6.305, 7.279, 14.361], [6.156, 4.036, 17.551], [9.652, 5.302, 19.134], [6.097, 8.154, 21.493], [6.378, 9.003, 18.454], [2.473, 0.251, 19.024], [6.007, 1.442, 17.684], [6.098, 9.628, 22.882], [9.609, 5.626, 21.298], [4.348, 0.422, 23.253], [9.594, 8.152, 21.496], [4.489, 2.744, 17.817], [4.339, 1.598, 19.638], [9.155, 9.025, 18.73], [7.844, 8.48, 23.31], [6.097, 2.906, 21.49], [7.849, 5.67, 23.252], [6.098, 4.377, 22.881], [2.591, 5.486, 19.259], [9.704, 6.61, 17.598], [11.35, 5.671, 23.257], [4.348, 5.672, 23.255], [4.348, 8.482, 23.308], [9.609, 0.374, 21.298], [2.6, 5.624, 21.298], [11.35, 0.42, 23.255], [11.448, 8.071, 18.016], [8.627, 6.596, 14.291], [9.598, 2.903, 21.495], [4.454, 6.814, 19.646], [2.506, 9.173, 17.484], [6.126, 6.632, 17.536], [2.597, 8.153, 21.497], [4.201, 4.305, 19.061], [4.388, 8.092, 17.992], [4.346, 7.042, 21.782], [7.845, 7.041, 21.784], [2.598, 9.627, 22.883], [4.184, 9.625, 19.324], [9.529, 3.755, 17.756], [11.118, 0.503, 17.424], [6.102, 0.378, 21.297], [11.35, 3.23, 23.305], [9.598, 9.626, 22.882], [7.846, 3.232, 23.306], [2.6, 2.903, 21.493], [2.6, 4.376, 22.882], [9.73, 0.308, 19.112], [4.35, 3.231, 23.307], [10.21, 2.281, 15.648], [6.122, 5.433, 19.14], [7.847, 1.793, 21.782], [11.299, 6.708, 19.665], [0.966, 9.477, 19.5], [9.601, 4.376, 22.882], [5.94, 0.216, 19.266], [7.855, 1.335, 19.622], [7.681, 2.804, 18.029], [11.349, 1.79, 21.781], [6.099, 5.627, 21.296], [7.807, 4.217, 19.503], [10.35, 8.543, 13.985], [8.976, 2.018, 16.116], [7.915, 8.454, 12.986], [4.971, 8.473, 15.992], [3.057, 9.438, 14.84], [11.027, 10.194, 16.26], [6.199, 8.142, 15.483], [7.906, 2.837, 15.864], [10.438, 8.94, 16.442], [1.01, 10.499, 15.071], [5.942, 10.074, 12.299], [7.396, 8.578, 15.949], [6.184, 4.629, 15.019], [1.279, 5.681, 12.967], [9.798, 4.537, 14.78], [8.804, 1.205, 17.27], [7.646, 7.387, 13.903], [1.134, 4.241, 18.844]]}, "run_times": ["melt and quench of 2 cells with the learned potential PET-MAD, 64 runs (162 atoms): 2,868 to 6,389 s each on 4 vCPUs (AMD EPYC).", "r²SCAN relaxation, 128 runs (162 atoms): 114 to 1,656 s each on 16 vCPUs (AMD EPYC, Intel Xeon).", "HSE06 single point, 4 runs (162 atoms): 556 to 766 s each on 16 vCPUs (AMD EPYC, Intel Xeon)."]}